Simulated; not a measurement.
{"formula": "Ga4GeS7", "space_group": "Pc", "property": "band gap under pressure", "method": {"name": "r²SCAN, from cells of slightly less and more volume with the shape and atoms relaxed, at 0 K", "program": "dft", "known_error": "In our tests of r²SCAN on nine mostly stiff crystals without moments, the gap's dE/d ln V was on average 1.0 eV from the measured one and its dE/dP 7 meV per GPa, though a soft crystal's error per GPa can be many times that."}, "notes": ["The remaining notes are on the crystal's structure and ground state.", "The gap in r²SCAN is typically 20 to 30% too narrow, by our tests."], "values": {"gap_slope_with_pressure_meV_per_GPa": 78.3, "gap_slope_with_log_volume_eV": -2.95, "least_direct_gap_slope_with_log_volume_eV": -3.36, "hydrostatic_bulk_modulus_GPa": 37.7}, "structure": {"cell": {"a": 7.221, "b": 6.451, "c": 12.467, "beta": 107.14}, "sites": [["Ga", "2a", 0, 0.0748, 0], ["Ga", "2a", 0.2566, 0.4228, 0.5094], ["Ga", "2a", 0.3794, 0.2497, 0.2459], ["Ga", "2a", 0.5153, 0.0823, 0.0035], ["Ge", "2a", 0.8726, 0.3213, 0.223], ["S", "2a", 0.0976, 0.0572, 0.1937], ["S", "2a", 0.2206, 0.2492, 0.9305], ["S", "2a", 0.3569, 0.4192, 0.6951], ["S", "2a", 0.4866, 0.2566, 0.4415], ["S", "2a", 0.6151, 0.0608, 0.1971], ["S", "2a", 0.7324, 0.2665, 0.95], ["S", "2a", 0.9668, 0.2579, 0.4321]], "relaxed_in": "r²SCAN", "starting_structure": "a guess, made by putting other elements into another crystal's structure, and relaxing or resizing it with learned potentials"}, "ground_state": {"method": "r²SCAN", "program": "dft", "energy_above_hull_meV_per_atom": 7, "band_gap_eV": 2.71, "magnetic_order": "none"}, "notes_on_the_results": {"notes": ["With 2% less and more volume (steps of 0.02 in ln V), and the shape and atoms relaxed, the pressure changes by +0.79 and −0.72 GPa, which is a bulk modulus of 37.7 GPa. Each 1% of volume changes a by 0.27%, b by 0.41% and c by 0.28%, and the angles too.", "The r²SCAN gap changes by +58 meV when squeezed and by −60 meV when stretched, so dE/d ln V is −2.95 eV and dE/dP is 78.3 meV per GPa.", "The least direct gap changes by +66 meV when squeezed and by −68 meV when stretched, so its dE/d ln V is −3.36 eV and its dE/dP is 89.3 meV per GPa."]}, "run_times": {"this_property": ["r²SCAN relaxation in a fixed cell, 7 runs (24 atoms, 72 k-points): from 22 s (1 step) to 68 s (6 steps) on 16 vCPUs (AMD EPYC), summing to 5.8 min.", "r²SCAN single point with band energies, 3 runs (24 atoms, 24 k-points): from 17 s (bands at 33 k-points) to 20 s (bands at 39 k-points) on 16 vCPUs (AMD EPYC), summing to 54 s.", "Together these used 1.8 vCPU-hours."]}}